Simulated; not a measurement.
{"formula": "CsRh5Te8", "space_group": "C2/m", "property": "plasma frequency and Fermi velocity", "method": {"name": "r²SCAN+rVV10", "program": "The DFT code and BoltzTraP2 26.3.1", "known_error": "In our tests on 28 metals, its plasma frequencies missed the measured ones by 13% in the median and were mostly too high, most of all in the magnets Fe and FeSn, at 1.7 and 2.6 times the measured."}, "notes": ["BoltzTraP2 interpolated the bands from 457 irreducible k-points. The sums over the Fermi surface are at 300 K, without spin–orbit coupling. The plasma frequency is Drude's, unscreened. All electrons are taken to have one mean free path λ, which isn't calculated. Correlations that make electrons heavier are left out."], "values": {"plasma_frequency_eV": 1.73, "rms_fermi_velocity_1e5_m_per_s": 3.03, "resistivity_times_mean_free_path_1e-16_ohm_m2": 53.4, "lowest_plasma_frequency_eV": 1.04, "highest_plasma_frequency_eV": 2.16, "resistivity_times_mean_free_path_along_best_axis_1e-16_ohm_m2": 35.2, "resistivity_times_mean_free_path_along_worst_axis_1e-16_ohm_m2": 127}, "structure": {"cell": {"a": 20.424, "b": 4.004, "c": 9.095, "beta": 104.03}, "sites": [["Cs", "2a", 0, 0, 0], ["Rh", "2d", 0, 0.5, 0.5], ["Rh", "4i", 0.161, 0, 0.4831], ["Rh", "4i", 0.2037, 0, 0.8199], ["Te", "4i", 0.0725, 0, 0.6504], ["Te", "4i", 0.2624, 0, 0.347], ["Te", "4i", 0.3232, 0, 0.0116], ["Te", "4i", 0.4082, 0, 0.6633]], "relaxed_in": "r²SCAN+rVV10", "starting_structure": "a calculated one from the Alexandria database"}, "ground_state": {"method": "r²SCAN+rVV10", "program": "dft", "energy_above_hull_meV_per_atom": 12, "magnetic_order": "none"}, "notes_on_the_results": {"notes": ["The plasma frequency is 2.16 eV along b, 1.80 at 17° from [101] and 1.04 at 26° from [10−1], with a root mean square of 1.73. On their own k-mesh, these sums have 0.32 states per eV and atom at the Fermi level.", "The resistivity times λ is 35.2 × 10⁻¹⁶ Ω m² along b, 50.2 at 16° from [101] and 127 at 27° from [10−1], with a harmonic mean of 53.4."]}, "run_times": {"this_property": ["r²SCAN+rVV10 single point with band energies, 5 runs (14 atoms, 144 k-points): from 28 s (bands at 64 k-points) to 89 s (bands at 320 k-points) on 16 vCPUs (Intel Xeon), summing to 4.1 min.", "BoltzTraP2, band interpolation and Boltzmann transport, 3 runs (14 atoms, 6 bands): from 2 s (64 irreducible k-points) to 2 s (457 irreducible k-points) on 4 vCPUs (AMD EPYC), summing to 6 s.", "Together these used 66 vCPU-minutes."]}}